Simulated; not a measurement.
{"formula": "LaCo5P2", "space_group": "Immm", "property": "orbital make-up of the electronic states", "method": {"name": "r²SCAN, with Löwdin's projections of the states", "program": "our DFT code", "known_error": "In our tests on 61 crystals, our DFT code and VASP agreed within 0.05 eV on a centre and 1 point on a share nine times in ten, but another choice of orbitals often changes a share by 10 to 60% of itself, and typically moves a centre by 0.1 eV, or by 0.3 for an early metal's d and 0.7 for a metal's p."}, "notes": ["Our DFT code projects the states on free atoms' orbitals, made orthogonal by Löwdin's method, and our own script averages over energy, so counts and shares are approximate.", "A shell's centre is the mean energy of the middle 80% of its filled states, over all its element's atoms, and its marks are the means around their 10% and 90% points. Its count includes its share of the bonds, so a formally empty shell has one too.", "Energies are from the Fermi level, and states are counted down to −12 eV, or −17 for La 5d and P 3p. A shell may have gaps between its marks, so its centre is a mean and needn't be a level. Weight in a distant band can pull a mark far out, and the centre too.", "Densities of states are of both spins, and are converged to about 5%, except beside narrow peaks and in dips. Those at the Fermi level are averaged over about 0.1 eV, so beside a steep edge they take in its tail.", "The rest of the states lies in shells that aren't named, such as most elements' outer s, or in no orbital, as between the atoms. Most metals' empty p shells aren't projected on, so their neighbours' counts and shares take in part of that weight.", "The d shell of La is wide enough to take in part of the neighbours' states, so its weight in the filled states and at the Fermi level can be too high.", "The f shell of La is empty in the free atom, so its count is mixed in from other states, and its weight in the filled states and at the Fermi level depends much on the projection.", "The remaining notes are on the crystal's structure and ground state.", "r²SCAN puts the magnetic metals Cr, Fe and Co too low in energy beside many of their compounds, so one that has been made can seem unstable, most of all where that element is among its competing phases.", "r²SCAN can give a metal moments that are too large, or that the real one lacks, and can choose the wrong order."], "structure": {"cell": {"a": 3.709, "b": 6.344, "c": 8.92}, "sites": [["La", "2a", 0, 0, 0], ["Co", "2d", 0.5, 0, 0.5], ["Co", "8l", 0, 0.1863, 0.3484], ["P", "4j", 0.5, 0, 0.2618]], "relaxed_in": "r²SCAN", "starting_structure": "a calculated one from the Alexandria database"}, "values": {"filled_shells": {"La 5d": {"electrons_per_atom": 2.5, "centre_eV": -2.94, "lower_mark_eV": null, "upper_mark_eV": -0.6}, "La 4f": {"electrons_per_atom": 0.2, "centre_eV": -1.81, "lower_mark_eV": -5.2, "upper_mark_eV": -0.3}, "Co 3d": {"electrons_per_atom": 7.9, "centre_eV": -1.92, "lower_mark_eV": -4.1, "upper_mark_eV": -0.6}, "P 3p": {"electrons_per_atom": 3.7, "centre_eV": -5.22, "lower_mark_eV": -6.9, "upper_mark_eV": -2.3}}, "states_at_the_fermi_level_per_eV_per_atom": 0.67, "mean_states_per_eV_per_atom_in_ranges_from_the_fermi_level": {"−1.5 to 0 eV": 1.47, "−0.3 to 0 eV": 0.79, "0 to 0.3 eV": 0.62, "0 to 1.5 eV": 0.69}, "shares_at_the_fermi_level_percent": {"Co 3d": 75, "La 5d": 8, "P 3p": 8, "La 4f": 1, "the rest": 8}, "states_at_the_fermi_level_per_eV_per_atom_of_its_element": {"La 5d": 0.43, "La 4f": 0.08, "Co 3d": 0.81, "P 3p": 0.21}}, "ground_state": {"method": "r²SCAN", "program": "our DFT code", "energy_above_hull_meV_per_atom": 186, "magnetic_order": "ferrimagnetic"}, "notes_on_the_results": {"notes": ["Part of La 5d lies far down, among the s bands, which pull its lower mark down to −8.7 eV, so that isn't given as a value.", "Within 1.5 eV of the Fermi level the density of states, per eV and atom and averaged over about 0.1 eV, is highest (2.00) at −0.85 eV. Within 1.5 eV of the Fermi level it is lowest (0.57) at +1.40 eV."]}, "run_times": {"this_property": ["Our DFT code, r²SCAN single point with density of states (8 atoms, 11×11×11 k-mesh, 20×20×20 k-mesh for the density of states, spin-polarised): 2.2 min on 16 vCPUs (AMD EPYC)."]}}